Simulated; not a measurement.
{"formula": "TlCuMnSe2", "space_group": "I-4m2", "property": "electric field gradients and quadrupole couplings", "method": {"name": "r²SCAN", "program": "dft", "known_error": "In our tests on 74 crystals, none a known magnet or with a U, 83 quadrupole couplings lay typically 10% from the measured ones, but small ones can be far off, and in four salts with nearly degenerate d orbitals Fe's Mössbauer splittings were mostly 1.6 to 3 times too large."}, "notes": ["The gradients are for atoms at rest. Vzz is the tensor's principal value of largest size. A coupling is the size of eQVzz/h, for the isotope's tabulated quadrupole moment Q (Stone, IAEA, INDC(NDS)-0833, 2021).", "Spin–orbit coupling is left out, which can move the gradients at and beside Tl. In our tests it moved some heavy elements' by next to nothing, and Bi's in Bi₂Se₃ by over half.", "We haven't compared a gradient at Tl with measurement, so the known error doesn't cover it.", "The gradients are those of the magnetic state, whose order, uneven filling of the orbitals or slight distortion can give a site a gradient or an asymmetry that the structure's symmetry forbids. Where it makes a site's atoms differ, the largest is given. An NQR line leaves out the hyperfine field of that order, which would split it.", "The remaining notes are on the crystal's structure and ground state.", "With spin–orbit coupling a gap in r²SCAN is usually too narrow, so it needn't be nearer the real one than the gap without.", "r²SCAN can choose the wrong magnetic order, or give one to a crystal that really has none."], "caution": "Some of these results are doubtful; see the notes after them.", "values": {"sites": {"Tl": {"Vzz_1e21_V_per_m2": 0.41, "asymmetry": 0.46}, "Cu": {"Vzz_1e21_V_per_m2": -0.5, "asymmetry": 0.02, "Vzz_axis": "along c", "isotope": "63Cu", "quadrupole_coupling_size_MHz": 2.68, "highest_NQR_line_MHz": 1.34}, "Mn": {"Vzz_1e21_V_per_m2": 0.95, "asymmetry": 0.02, "isotope": "55Mn", "quadrupole_coupling_size_MHz": 7.58, "highest_NQR_line_MHz": 2.27}, "Se": {"Vzz_1e21_V_per_m2": 4.17, "asymmetry": 0.83}}}, "structure": {"cell": {"a": 4.048, "c": 13.956}, "sites": [["Tl", "2a", 0, 0, 0], ["Cu", "2c", 0, 0.5, 0.25], ["Mn", "2d", 0, 0.5, 0.75], ["Se", "4e", 0, 0, 0.357]], "relaxed_in": "r²SCAN", "starting_structure": "a calculated one from the Materials Project"}, "ground_state": {"method": "r²SCAN", "program": "dft", "energy_above_hull_meV_per_atom": 0, "magnetic_order": "antiferromagnetic"}, "notes_on_the_results": {"notes": ["By Löwdin's projections, Cu's d orbitals hold 9.82 electrons, and dxy + dx²−y² − (dxz + dyz)/2 − dz² is −0.02, with z along the axis of Vzz. These counts move charge from anions to cations, so they compare only between sites with like neighbours, and to about 0.03 electron. A positive imbalance makes Vzz more positive, but uneven p orbitals, which aren't counted, often outweigh it.", "Where the asymmetry is near 1, Vzz's sign and axis say little.", "The remaining notes are on the crystal's structure and ground state.", "Without a U, the gap in r²SCAN of a compound with moments on an open d shell can be several times too narrow."]}, "run_times": {"this_property": ["r²SCAN single point with electric field gradients (10 atoms, 160 k-points, spin-polarised): 2.6 min on 4 vCPUs (Intel Xeon).", "r²SCAN single point (10 atoms, 160 k-points, spin-polarised): 92 s on 4 vCPUs (AMD EPYC).", "Together these used 17 vCPU-minutes."]}}